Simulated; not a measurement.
{"material": "Ag(001) on GaN(11−20) (wurtzite structure)", "family": "metal films on covalent crystals", "design": {"metal": "Ag(001)", "substrate": "GaN(11-20)"}, "interface": "Ag(001) on GaN(11−20) (wurtzite structure)", "metal_structure": "fcc", "model": "A clean film on a clean face, at 0 K. It is strained to a common cell with at least six of its atoms to a layer, and never to a smaller one or a multiple of that, even where the two lattices match, so it usually meets the face at many different sites. The work of adhesion is the work to part them, or twice the metal's surface energy if that is less. The contact angle follows from it by the Young–Dupré equation.", "method": "r²SCAN+rVV10 with PAW at 450 eV, in the DFT code. The learned potential PET-MAD searched for the face's reconstruction and the film's placing, and DFT relaxed the lowest that it found, with the ceramic's lower half held and the film's outer layers rigid. There is no dipole correction. Each material's crystal and surface energy, and an insulator's band edges, were calculated once beforehand, and aren't among this design's timed runs.", "check_against_measurements": {"summary": "This method failed its check. The work of adhesion was compared with published wetting, mostly read at second hand. Nearly all is of liquid drops, whose works were divided by 0.78, the median ratio of the liquids' measured tensions to the calculated surface energies. On 27 pairs, changes were 0.65 J/m² off, where 0.45 was allowed and predicting none gives 0.61, and the values were 0.7 J/m² too high on average, perhaps because the measured faces were oxidised. Changes of metal on one crystal were 0.44 off, against 0.70, and changes of crystal 0.92, against 0.36. The angle was not scored, and the height and the barrier are unchecked. Only six of the listed crystals were compared, and no film of Sb, Bi or a compound.", "properties": {}}, "known_limit": "The work to part is the strained film's, while the metal's surface energy is the unstrained one. The contact angle, the cap on the work of adhesion and any interface energy therefore mix the two, and may be biased where the strain changes the film's area by over 5%, as it does in this cell. The size of that bias wasn't calculated.", "work_of_adhesion_J_per_m2": 1.2, "work_to_part_J_per_m2": 1.2, "work_to_part_before_sides_relax_J_per_m2": 1.51, "work_to_part_by_PET_MAD_J_per_m2": 0.82, "given_back_as_sides_relax_J_per_m2": {"film": 0.09, "ceramic": 0.22}, "contact_angle_degrees": 94, "metal_surface_energy_J_per_m2": 1.29, "ceramic_surface_energy_mean_of_both_faces_J_per_m2": 2.18, "first_layer_above_highest_ceramic_atom_angstrom": 2.13, "first_layer_to_nearest_ceramic_atom": {"Ag–Ga": {"least_angstrom": 2.55, "mean_angstrom": 2.77, "film_atoms": 13, "film_atoms_near_the_least": 10, "near_means_within_angstrom": 0.35}, "Ag–N": {"least_angstrom": 2.26, "mean_angstrom": 2.7, "film_atoms": 13, "film_atoms_near_the_least": 7, "near_means_within_angstrom": 0.35}}, "in_the_top_angstrom_of_a_cell_of_the_bare_face": "2 N and 2 Ga", "area_angstrom2": 113.8, "film_principal_strains": [0.059, -0.0043], "angle_as_laid_between_film_shortest_in_plane_bond_and_face_shortest_repeat_degrees": 35.3, "k_mesh": [3, 3, 1], "electron_barrier_with_HSE06_edges_eV": 1.24, "ceramic_HSE06_gap_on_its_mesh_eV": 3.25, "barrier_range_over_the_middle_atoms_eV": 0.13, "barrier_definition": "The bulk's HSE06 conduction edge, lined up on the electrostatic potential at the slab's middle atoms, less the slab's r²SCAN+rVV10 Fermi level. The range is the span of those atoms' line-ups. That span is between single sites of a thin, relaxed slab, and isn't the mean's error. In 173 test designs the innermost atoms alone moved the mean by at most about 0.25 eV.", "bulk_HSE06_and_r2SCAN_edges_seconds_on_16_CPUs": 12, "structure_relaxed_by_PET_MAD": {"cell_angstrom": [[0.0, 10.345, 0.0], [-11.003, 0.0, 0.0], [0.0, 0.0, 27.209]], "elements": ["Ga", "Ga", "Ga", "Ga", "Ga", "Ga", "Ga", "Ga", "N", "N", "N", "N", "N", "N", "N", "N", "Ga", "Ga", "Ga", "Ga", "N", "N", "N", "N", "Ga", "Ga", "Ga", "Ga", "N", "N", "N", "N", "Ga", "Ga", "Ga", "Ga", "Ga", "Ga", "Ga", "Ga", "N", "N", "N", "N", "N", "N", "N", "N", "Ga", "Ga", "Ga", "Ga", "Ga", "Ga", "Ga", "Ga", "N", "N", "N", "N", "N", "N", "N", "N", "Ga", "Ga", "Ga", "Ga", "Ga", "Ga", "Ga", "Ga", "N", "N", "N", "N", "N", "N", "N", "N", "Ga", "Ga", "Ga", "Ga", "N", "N", "N", "N", "Ga", "Ga", "Ga", "Ga", "N", "N", "N", "N", "Ag", "Ag", "Ag", "Ag", "Ag", "Ag", "Ag", "Ag", "Ag", "Ag", "Ag", "Ag", "Ag", "Ag", "Ag", "Ag", "Ag", "Ag", "Ag", "Ag", "Ag", "Ag", "Ag", "Ag", "Ag", "Ag", "Ag", "Ag", "Ag", "Ag", "Ag", "Ag", "Ag", "Ag", "Ag", "Ag", "Ag", "Ag", "Ag", "Ag", "Ag", "Ag", "Ag", "Ag", "Ag", "Ag", "Ag", "Ag", "Ag", "Ag", "Ag", "Ag"], "positions_angstrom": [[-3.49, 5.05, 5.707], [-8.991, 5.05, 5.707], [-3.49, 10.222, 5.707], [-8.991, 10.222, 5.707], [-2.012, 2.463, 5.707], [-7.513, 2.463, 5.707], [-2.012, 7.636, 5.707], [-7.513, 7.636, 5.707], [-3.68, 3.239, 5.5], [-9.181, 3.239, 5.5], [-3.68, 8.412, 5.5], [-9.181, 8.412, 5.5], [-1.822, 0.653, 5.5], [-7.324, 0.653, 5.5], [-1.822, 5.825, 5.5], [-7.324, 5.825, 5.5], [-4.595, 2.587, 7.051], [-10.097, 2.587, 7.051], [-4.595, 7.76, 7.051], [-10.097, 7.76, 7.051], [-4.59, 0.642, 7.08], [-10.091, 0.642, 7.08], [-4.59, 5.815, 7.08], [-10.091, 5.815, 7.08], [-0.906, 5.174, 7.051], [-6.408, 5.174, 7.051], [-0.906, 0.001, 7.051], [-6.408, 0.001, 7.051], [-0.912, 3.228, 7.08], [-6.413, 3.228, 7.08], [-0.912, 8.401, 7.08], [-6.413, 8.401, 7.08], [-3.668, 5.164, 8.689], [-9.169, 5.164, 8.689], [-3.668, 10.337, 8.689], [-9.169, 10.337, 8.689], [-1.834, 2.578, 8.689], [-7.335, 2.578, 8.689], [-1.834, 7.751, 8.689], [-7.335, 7.751, 8.689], [-3.668, 3.215, 8.689], [-9.169, 3.215, 8.689], [-3.668, 8.388, 8.689], [-9.169, 8.388, 8.689], [-1.834, 0.629, 8.689], [-7.335, 0.629, 8.689], [-1.834, 5.802, 8.689], [-7.335, 5.802, 8.689], [-0.904, 5.168, 10.25], [-6.428, 5.159, 10.274], [-0.899, 10.338, 10.251], [-6.43, 10.332, 10.283], [-4.601, 2.569, 10.244], [-10.076, 2.574, 10.258], [-4.598, 7.749, 10.26], [-10.071, 7.758, 10.283], [-0.91, 3.216, 10.273], [-6.433, 3.204, 10.297], [-0.908, 8.39, 10.276], [-6.435, 8.382, 10.295], [-4.592, 0.622, 10.279], [-10.063, 0.624, 10.303], [-4.594, 5.798, 10.273], [-10.073, 5.804, 10.29], [-3.678, 5.162, 11.863], [-9.152, 5.179, 11.902], [-3.671, -0.022, 11.873], [-9.15, 0.0, 11.94], [-1.854, 2.577, 11.852], [-7.33, 2.565, 11.922], [-1.839, 7.764, 11.865], [-7.328, 7.747, 11.92], [-3.664, 3.22, 11.848], [-9.144, 3.233, 11.871], [-3.661, 8.386, 11.864], [-9.16, 8.402, 11.918], [-1.857, 0.64, 11.845], [-7.311, 0.615, 11.942], [-1.868, 5.824, 11.842], [-7.33, 5.802, 11.898], [-4.663, 2.496, 13.286], [-10.202, 2.552, 13.288], [-4.591, 7.671, 13.386], [-10.168, 7.741, 13.433], [-4.532, 0.627, 13.47], [-10.138, 0.687, 13.464], [-4.555, 5.783, 13.454], [-10.135, 5.847, 13.413], [-0.858, 5.136, 13.286], [-6.345, 5.125, 13.421], [-0.87, 10.295, 13.314], [-6.327, 10.251, 13.471], [-0.934, 3.27, 13.382], [-6.395, 3.239, 13.47], [-0.965, 8.407, 13.465], [-6.368, 8.34, 13.491], [-6.729, 17.216, 15.448], [-7.301, 10.713, 15.842], [-9.043, 8.441, 15.738], [-8.126, 14.674, 15.534], [-9.707, 12.239, 15.75], [-11.492, 9.973, 15.867], [-13.205, 7.639, 15.355], [-10.59, 16.256, 15.699], [-12.388, 13.764, 15.599], [-14.051, 11.399, 15.41], [-4.726, 9.11, 15.709], [-14.734, 15.445, 15.444], [-5.66, 13.074, 15.738], [-4.227, 7.091, 17.535], [-5.108, 11.131, 17.678], [-6.802, 8.673, 17.692], [-5.998, 15.213, 17.534], [-7.697, 12.781, 17.707], [-9.398, 10.321, 17.778], [-11.122, 7.865, 17.671], [-8.526, 16.656, 17.636], [-10.257, 14.264, 17.637], [-12.028, 11.944, 17.681], [-13.641, 9.503, 17.63], [-12.783, 15.872, 17.524], [-14.498, 13.529, 17.548], [-6.428, 17.083, 19.671], [-7.275, 10.716, 19.671], [-8.967, 8.329, 19.671], [-8.121, 14.695, 19.671], [-9.814, 12.308, 19.671], [-11.506, 9.92, 19.671], [-13.199, 7.533, 19.671], [-10.66, 16.287, 19.671], [-12.353, 13.899, 19.671], [-14.046, 11.512, 19.671], [-4.736, 9.125, 19.671], [-14.892, 15.491, 19.671], [-5.582, 13.104, 19.671], [-4.312, 7.135, 21.708], [-5.159, 11.114, 21.708], [-6.851, 8.727, 21.708], [-6.005, 15.093, 21.708], [-7.698, 12.706, 21.708], [-9.391, 10.318, 21.708], [-11.083, 7.931, 21.708], [-8.544, 16.685, 21.708], [-10.237, 14.297, 21.708], [-11.93, 11.91, 21.708], [-13.622, 9.522, 21.708], [-12.776, 15.889, 21.708], [-14.469, 13.502, 21.708]]}, "structure_relaxed_by_DFT": {"cell_angstrom": [[0.0, 10.345, 0.0], [-11.003, 0.0, 0.0], [0.0, 0.0, 27.209]], "elements": ["Ga", "Ga", "Ga", "Ga", "Ga", "Ga", "Ga", "Ga", "N", "N", "N", "N", "N", "N", "N", "N", "Ga", "Ga", "Ga", "Ga", "N", "N", "N", "N", "Ga", "Ga", "Ga", "Ga", "N", "N", "N", "N", "Ga", "Ga", "Ga", "Ga", "Ga", "Ga", "Ga", "Ga", "N", "N", "N", "N", "N", "N", "N", "N", "Ga", "Ga", "Ga", "Ga", "Ga", "Ga", "Ga", "Ga", "N", "N", "N", "N", "N", "N", "N", "N", "Ga", "Ga", "Ga", "Ga", "Ga", "Ga", "Ga", "Ga", "N", "N", "N", "N", "N", "N", "N", "N", "Ga", "Ga", "Ga", "Ga", "N", "N", "N", "N", "Ga", "Ga", "Ga", "Ga", "N", "N", "N", "N", "Ag", "Ag", "Ag", "Ag", "Ag", "Ag", "Ag", "Ag", "Ag", "Ag", "Ag", "Ag", "Ag", "Ag", "Ag", "Ag", "Ag", "Ag", "Ag", "Ag", "Ag", "Ag", "Ag", "Ag", "Ag", "Ag", "Ag", "Ag", "Ag", "Ag", "Ag", "Ag", "Ag", "Ag", "Ag", "Ag", "Ag", "Ag", "Ag", "Ag", "Ag", "Ag", "Ag", "Ag", "Ag", "Ag", "Ag", "Ag", "Ag", "Ag", "Ag", "Ag"], "positions_angstrom": [[-3.49, 5.05, 5.707], [-8.991, 5.05, 5.707], [-3.49, 10.222, 5.707], [-8.991, 10.222, 5.707], [-2.012, 2.463, 5.707], [-7.513, 2.463, 5.707], [-2.012, 7.636, 5.707], [-7.513, 7.636, 5.707], [-3.68, 3.239, 5.5], [-9.181, 3.239, 5.5], [-3.68, 8.412, 5.5], [-9.181, 8.412, 5.5], [-1.822, 0.653, 5.5], [-7.324, 0.653, 5.5], [-1.822, 5.825, 5.5], [-7.324, 5.825, 5.5], [-4.595, 2.587, 7.051], [-10.097, 2.587, 7.051], [-4.595, 7.76, 7.051], [-10.097, 7.76, 7.051], [-4.59, 0.642, 7.08], [-10.091, 0.642, 7.08], [-4.59, 5.815, 7.08], [-10.091, 5.815, 7.08], [-0.906, 5.174, 7.051], [-6.408, 5.174, 7.051], [-0.906, 0.001, 7.051], [-6.408, 0.001, 7.051], [-0.912, 3.228, 7.08], [-6.413, 3.228, 7.08], [-0.912, 8.401, 7.08], [-6.413, 8.401, 7.08], [-3.668, 5.164, 8.689], [-9.169, 5.164, 8.689], [-3.668, 10.337, 8.689], [-9.169, 10.337, 8.689], [-1.834, 2.578, 8.689], [-7.335, 2.578, 8.689], [-1.834, 7.751, 8.689], [-7.335, 7.751, 8.689], [-3.668, 3.215, 8.689], [-9.169, 3.215, 8.689], [-3.668, 8.388, 8.689], [-9.169, 8.388, 8.689], [-1.834, 0.629, 8.689], [-7.335, 0.629, 8.689], [-1.834, 5.802, 8.689], [-7.335, 5.802, 8.689], [-0.906, 5.166, 10.253], [-6.429, 5.156, 10.278], [-0.898, 10.338, 10.258], [-6.43, 10.331, 10.284], [-4.6, 2.568, 10.248], [-10.074, 2.574, 10.264], [-4.599, 7.747, 10.267], [-10.07, 7.754, 10.284], [-0.905, 3.217, 10.257], [-6.428, 3.205, 10.282], [-0.902, 8.393, 10.259], [-6.43, 8.385, 10.279], [-4.596, 0.623, 10.264], [-10.066, 0.628, 10.283], [-4.6, 5.799, 10.255], [-10.078, 5.805, 10.274], [-3.687, 5.162, 11.853], [-9.152, 5.18, 11.891], [-3.672, -0.028, 11.862], [-9.154, -0.004, 11.926], [-1.846, 2.573, 11.843], [-7.326, 2.559, 11.917], [-1.839, 7.765, 11.85], [-7.322, 7.744, 11.913], [-3.652, 3.223, 11.832], [-9.136, 3.236, 11.859], [-3.659, 8.385, 11.851], [-9.152, 8.402, 11.896], [-1.862, 0.64, 11.832], [-7.318, 0.616, 11.921], [-1.876, 5.827, 11.824], [-7.335, 5.804, 11.881], [-4.644, 2.504, 13.286], [-10.183, 2.554, 13.298], [-4.551, 7.679, 13.423], [-10.173, 7.753, 13.414], [-4.539, 0.634, 13.431], [-10.158, 0.686, 13.399], [-4.58, 5.787, 13.409], [-10.142, 5.863, 13.372], [-0.863, 5.142, 13.275], [-6.372, 5.132, 13.438], [-0.907, 10.311, 13.346], [-6.326, 10.253, 13.454], [-0.91, 3.279, 13.34], [-6.374, 3.243, 13.426], [-0.961, 8.408, 13.424], [-6.348, 8.347, 13.448], [-6.726, 17.223, 15.42], [-7.318, 10.728, 15.789], [-9.049, 8.438, 15.694], [-8.185, 14.71, 15.478], [-9.72, 12.263, 15.729], [-11.506, 9.962, 15.841], [-13.253, 7.623, 15.299], [-10.654, 16.296, 15.661], [-12.425, 13.803, 15.546], [-14.004, 11.42, 15.362], [-4.713, 9.148, 15.655], [-14.751, 15.426, 15.388], [-5.682, 13.096, 15.692], [-4.259, 7.106, 17.451], [-5.132, 11.144, 17.591], [-6.815, 8.702, 17.607], [-6.02, 15.227, 17.458], [-7.718, 12.795, 17.622], [-9.405, 10.318, 17.693], [-11.135, 7.878, 17.6], [-8.536, 16.671, 17.557], [-10.272, 14.291, 17.554], [-12.035, 11.958, 17.589], [-13.659, 9.512, 17.555], [-12.817, 15.891, 17.456], [-14.519, 13.527, 17.471], [-6.445, 17.093, 19.537], [-7.292, 10.727, 19.537], [-8.984, 8.34, 19.537], [-8.138, 14.706, 19.537], [-9.831, 12.318, 19.537], [-11.523, 9.931, 19.537], [-13.216, 7.544, 19.537], [-10.677, 16.298, 19.537], [-12.37, 13.91, 19.537], [-14.062, 11.523, 19.537], [-4.752, 9.135, 19.537], [-14.909, 15.502, 19.537], [-5.599, 13.114, 19.537], [-4.329, 7.146, 21.575], [-5.176, 11.125, 21.575], [-6.868, 8.737, 21.575], [-6.022, 15.104, 21.575], [-7.715, 12.716, 21.575], [-9.408, 10.329, 21.575], [-11.1, 7.942, 21.575], [-8.561, 16.696, 21.575], [-10.254, 14.308, 21.575], [-11.947, 11.921, 21.575], [-13.639, 9.533, 21.575], [-12.793, 15.9, 21.575], [-14.486, 13.512, 21.575]]}, "run_times": ["search of a film's placings with PET-MAD (148 atoms): 75 s on 16 vCPUs (AMD EPYC).", "r²SCAN+rVV10 relaxation of a slab, 5 runs (52 to 148 atoms): 56 to 634 s each on 16 vCPUs (AMD EPYC).", "r²SCAN+rVV10 levels of a slab (148 atoms): 518 s on 16 vCPUs (Intel Xeon)."]}